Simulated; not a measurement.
{"material": "amorphous Si₆₉Ta₃₁ oxynitride with 29% N", "family": "silicate, aluminate and oxynitride glasses", "design": {"Al": 0, "Mg": 0, "Sr": 0, "La": 0, "Y": 0, "Sc": 0, "Ta": 31, "Ti": 0, "nitrogen": 29}, "nominal_atomic_percent": {"Si": 23.94, "Ta": 10.76, "O": 46.37, "N": 18.94}, "method": "A learned potential (a NEP fitted to r²SCAN) cooled 16 melts of about 400 atoms from 3946 K at 7 K/ps in LAMMPS. Anions were kept from pairing in the melts, and any percentage of N in the name is of the anions. The densities and neighbours are the potential's, at 300 K, over the 16 that stayed amorphous. The mean coordination counts the anions around a cation, which lie within 2.1 Å of Si and 2.6 Å of Ta, or 0.1 Å more for nitrogen. The neighbours are counted in the same way. The rest are means over small cells, which the potential quenched faster. r²SCAN in the DFT code relaxed the atoms without spin, in a cell whose volume the potential had set, and HSE06 was run on the result. A gap lies between a cell's highest filled and lowest empty levels at Γ, so tail and defect states count. The formation energy is from the elements' crystals and O₂ and N₂ molecules, with no correction. The quench is many orders of magnitude faster than any real melt's, and the glass has no hydrogen or pores, so a deposited film may be denser or lighter. This composition may crystallise, unmix or lose nitrogen when it is really melted.", "check_against_measurements": {"summary": "This method's density was compared with 56 measurements on bulk silicate, aluminate and oxynitride glasses, of which 23 were new after the potential's last refit. It was 4% low on average and 11% low at worst, in the only glass with Ta, and a change between two glasses was off by 3.7% (root mean square). Only one glass had Ti, and every one with nitrogen also had Mg, Sr, Sc, Y or La. The number density is the same quantity over the known mean mass, so it has the same errors. No deposited film was compared, and nor was any gap, formation energy or coordination number.", "properties": {"density": {"bar": "met", "least_change_taken_as_resolved": "8%"}, "number density": {"bar": "met", "least_change_taken_as_resolved": "8%"}}}, "density_g_per_cm3": {"mean": 4.206, "standard_error": 0.018}, "atoms_per_nm3": {"mean": 69.842, "standard_error": 0.279}, "mean_coordination": {"mean": 4.317, "standard_error": 0.01}, "formation_energy_ev_per_atom": {"mean": -2.283, "standard_error": 0.013}, "r2scan_gap_ev": {"mean": 2.63, "standard_error": 0.209}, "hse06_gap_ev": {"mean": 3.518, "standard_error": 0.214}, "each_glass_density_g_per_cm3": [4.232, 4.116, 4.255, 4.246, 4.224, 4.266, 4.171, 4.123, 4.138, 4.2, 4.157, 4.073, 4.296, 4.219, 4.234, 4.348], "neighbours": {"Si": {"O": {"number": 2.673, "distance_angstrom": 1.634}, "N": {"number": 1.329, "distance_angstrom": 1.729}}, "Ta": {"O": {"number": 2.988, "distance_angstrom": 1.981}, "N": {"number": 2.029, "distance_angstrom": 2.018}}}, "small_cells": {"asked": 6, "relaxed": 6, "with_hse06": 6, "whose_relaxation_ended_early": 0, "with_crystalline_order": 0}, "run_times": ["a learned potential's quench at 7 K/ps in LAMMPS, 4 melts to a run, 4 runs (398 to 403 atoms): 5,296 to 5,551 s each on 4 vCPUs (AMD EPYC).", "a learned potential's quench of 6 small cells in LAMMPS (81 atoms): 246 s on 4 vCPUs (AMD EPYC).", "r²SCAN relaxation, 6 runs (80 to 81 atoms): 41 to 74 s each on 16 vCPUs (AMD EPYC, Intel Xeon).", "r²SCAN single point, 6 runs (80 to 81 atoms): 7 to 19 s each on 16 vCPUs (AMD EPYC, Intel Xeon).", "HSE06 single point, 6 runs (80 to 81 atoms): 15 to 20 s each on 16 vCPUs (AMD EPYC)."]}